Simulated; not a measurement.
{"formula": "SrMg2PtSn", "space_group": "I4mm", "property": "relaxed structure and formation energy", "method": {"name": "r²SCAN", "program": "our DFT code", "known_error": "On alloys and other crystals with few anions or none in our tests, it missed measured formation enthalpies by 0.05 eV per atom and volumes by 1.5% on average. Its competing phases and elements may have used any of our builds. Put on one zero, their energies agreed within 0.13 meV per atom in nine of ten, but about one magnetic run in fifty ended in another state."}, "notes": ["A learned potential took the relaxation's first steps, and DFT finished it. No distortion of lower symmetry was looked for, except any that an order of spins or orbitals brings, so the crystal may be unstable against one.", "The values with spin–orbit coupling rest on a further run, with no atom moved. All the others leave it out. In our tests on six compounds, our DFT code and VASP differed by 0.01 eV per atom on average in the coupling's effect on the formation energy.", "The hull is built from a list of measured and predicted phases of these elements, in the same method. Most of those were relaxed by a learned potential and then loosely by DFT, which in a few left the potential's cell as it was.", "In our tests the cohesive energies of 22 transition metals missed by 0.4 eV per atom on average, and a compound carries its elements' errors in proportion.", "The states at the Fermi level are averaged over about 0.1 eV.", "The formation energy is relative to fcc Sr (ferromagnetic in r²SCAN, unlike the real metal; the moments lower that metal by about 8 meV per Sr atom), hcp Mg, fcc Pt and grey Sn.", "Our list of phases has no other structure of this formula, so none was compared.", "r²SCAN puts grey tin, the reference for Sn, about 0.1 eV per atom too far below white tin, the metal (against the real difference in Mehl et al., arXiv:2010.07168). So a metal's formation energy can be about 0.1 eV too high for each Sn atom, as our fit to measured intermetallics also finds, with a wide scatter. That changes its energy above the hull only where elemental Sn is a competing phase."], "structure": {"cell": {"a": 4.582, "c": 11.786}, "sites": [["Sr", "2a", 0, 0, 0], ["Mg", "4b", 0, 0.5, 0.2417], ["Pt", "2a", 0, 0, 0.6219], ["Sn", "2a", 0, 0, 0.3977]], "relaxed_in": "r²SCAN", "before_relaxation": {"source": "a calculated one from the Open Quantum Materials Database", "space_group": "I4mm", "cell": {"a": 4.524, "c": 12.126}, "sites": [["Sr", "2a", 0, 0, 0], ["Mg", "4b", 0, 0.5, 0.2367], ["Pt", "2a", 0, 0, 0.6142], ["Sn", "2a", 0, 0, 0.3927]]}}, "values": {"formation_energy_eV_per_atom": -0.663, "energy_above_hull_meV_per_atom": 106, "cohesive_energy_eV_per_atom": 3.49, "band_gap_eV": 0.0, "states_at_fermi_level_per_eV_per_atom": 0.52, "unenhanced_sommerfeld_coefficient_mJ_per_K2_per_mol_of_atoms": 1.22, "density_g_per_cm3": 6.04, "volume_Å3_per_atom": 24.75, "magnetic_order": "none", "formation_energy_with_spin_orbit_eV_per_atom": -0.647, "band_gap_with_spin_orbit_eV": 0.0, "states_at_fermi_level_with_spin_orbit_per_eV_per_atom": 0.51, "dimensions_of_bonding": 3, "is_polar": true, "nearest_neighbours_Å": {"Pt–Sn": 2.64, "Mg–Pt": 2.69, "Sr–Sn": 3.46}, "neighbours": {"Sr": "4 Sn at 3.46 Å, 4 Pt at 3.54 Å and 8 Mg (4 at 3.66 and 4 at 3.81 Å)", "Mg": "2 Pt at 2.69 Å, 2 Sn at 2.94 Å, 4 Mg at 3.24 Å and 4 Sr (2 at 3.66 and 2 at 3.81 Å) [distorted cuboctahedron]", "Pt": "1 Sn at 2.64 Å, 4 Mg at 2.69 Å and 4 Sr at 3.54 Å", "Sn": "1 Pt at 2.64 Å, 4 Mg at 2.94 Å and 4 Sr at 3.46 Å"}, "lowest_mixture_of_other_formulas": [{"formula": "Mg3Pt2", "space_group": "C2/c", "share_of_atoms": 0.5, "formation_energy_eV_per_atom": -0.82, "structure_is_from": "our own calculations"}, {"formula": "SrMgSn", "space_group": "Pnma", "share_of_atoms": 0.3, "formation_energy_eV_per_atom": -0.667, "structure_is_from": "the Materials Project"}, {"formula": "SrSn", "space_group": "Cmcm", "share_of_atoms": 0.2, "formation_energy_eV_per_atom": -0.795, "structure_is_from": "the Materials Project"}], "energy_above_that_mixture_meV_per_atom": 106}, "notes_on_the_results": {"notes": ["No moments survive from a start with parallel spins."]}, "run_times": {"relaxation_and_ground_state": ["The learned potential PET-MAD, first guess at the structure, which DFT may not use (5 atoms): 13 s on 4 vCPUs (AMD EPYC).", "Our DFT code, r²SCAN single point, 4 runs (5 atoms): from 6 s (75 k-points, spin-polarised) to 14 s (864 k-points) on 4 vCPUs (AMD EPYC), summing to 35 s.", "Our DFT code, r²SCAN relaxation (5 atoms, 288 k-points, 6 steps): 12 s on 4 vCPUs (AMD EPYC).", "Our DFT code, r²SCAN relaxation (5 atoms, 864 k-points, 5 steps): 12 s on 16 vCPUs (AMD EPYC).", "Our DFT code, r²SCAN single point with band energies (5 atoms, 400 k-points, bands at 153 k-points): 32 s on 4 vCPUs (Intel Xeon).", "Our DFT code, r²SCAN single point with density of states (5 atoms, 147 k-points, 1,176-point k-mesh for the density of states): 12 s on 4 vCPUs (AMD EPYC).", "Our DFT code, r²SCAN+SOC single point with density of states (5 atoms, 147 k-points, 1,176-point k-mesh for the density of states): 12 s on 16 vCPUs (AMD EPYC).", "Together these used 13 vCPU-minutes."]}}